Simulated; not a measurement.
{"formula": "C24H20AsI", "space_group": "I-4", "property": "spin–orbit splittings at the band edges", "method": {"name": "r²SCAN with spin–orbit coupling", "program": "dft", "known_error": "In our tests on 11 semiconductors with no atom heavier than tellurium, r²SCAN's split-off energies were typically 5% under the measured ones (in Carrier and Wei, arXiv:cond-mat/0403409), while its gaps are usually too narrow, and its spin splittings have had only one test against measurement (Sakano et al., arXiv:1205.3005)."}, "notes": ["The bands, and so the gap, were made self-consistent with spin–orbit coupling, with no atom moved.", "Coordinates of k are in the reciprocal axes of the conventional cell.", "The remaining notes are on the crystal's structure and ground state.", "In a crystal of molecules, the gap in r²SCAN+rVV10 was typically 35 to 45% narrower than by G₀W₀ in our tests.", "With spin–orbit coupling a gap in r²SCAN+rVV10 is usually too narrow, so it needn't be nearer the real one than the gap without."], "values": {"r²SCAN_gap_without_the_coupling_eV": 2.42, "r²SCAN_gap_with_the_coupling_eV": 2.17, "valence_top_at": "near k = (0, 0, 0.06)", "conduction_bottom_at": "near k = (0, 0, 0.47)", "valence_spin_splitting_meV": 0, "valence_spin_splitting_coefficient_α_eV_Å": "under 0.05", "conduction_spin_splitting_meV": 0}, "structure": {"cell": {"a": 11.993, "c": 6.676}, "sites": [["C", "8g", 0.0457, 0.2175, 0.8339], ["C", "8g", 0.0644, 0.8422, 0.2945], ["C", "8g", 0.0751, 0.105, 0.833], ["C", "8g", 0.0977, 0.2893, 0.6996], ["C", "8g", 0.1378, 0.7885, 0.423], ["C", "8g", 0.1798, 0.2494, 0.5711], ["H", "8g", 0.0228, 0.1819, 0.2932], ["H", "8g", 0.0164, 0.7504, 0.9366], ["H", "8g", 0.0731, 0.3762, 0.6932], ["H", "8g", 0.1075, 0.7216, 0.5168], ["H", "8g", 0.1947, 0.7184, 0.0359], ["As", "2a", 0, 0, 0], ["I", "2c", 0, 0.5, 0.25]], "relaxed_in": "r²SCAN+rVV10", "starting_structure": "a measured one from the Crystallography Open Database"}, "ground_state": {"method": "r²SCAN+rVV10", "program": "dft", "energy_above_hull_meV_per_atom": 183, "magnetic_order": "none"}, "notes_on_the_results": {"notes": ["Without the coupling, neither edge is a threefold level that lies clear of the other bands, so no split-off energy is given.", "Spins at the valence edge: the band's two branches lie within 1 meV of each other. Near Γ they have no splitting that is linear in k, or one with a coefficient under 0.05 eV Å.", "Spins at the conduction edge: the band's two branches lie within 1 meV of each other. The edge is a valley away from the k-points at which time reversal makes them meet, so it has no linear coefficient.", "The remaining notes are on the crystal's structure and ground state.", "Its volume ends 6% smaller than in the measured structure from which it began. The calculation leaves out thermal and zero-point expansion."]}, "run_times": {"this_property": ["r²SCAN single point (46 atoms, 24 k-points): 27 s on 4 vCPUs (Intel Xeon).", "r²SCAN single point (46 atoms, 96 k-points): 8 s on 16 vCPUs (AMD EPYC).", "r²SCAN single point with band energies, 3 runs (46 atoms, 24 k-points): from 15 s (bands at 17 k-points) to 38 s (bands at 38 k-points) on 16 vCPUs (Intel Xeon), summing to 80 s.", "r²SCAN+SOC single point with band energies (46 atoms, 24 k-points, with a search for the band edges over many further k-points): 86 s on 16 vCPUs (Intel Xeon).", "Together these used 48 vCPU-minutes."]}}